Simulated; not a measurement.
{"material": "YGa₀.₇₅Sc₀.₂₅O₃/YSc₀.₇₅Lu₀.₂₅O₃ on SrTiO₃(001)", "family": "junctions of perovskite oxides", "design": {"substrate": "SrTiO3", "face": "001", "first": "YGa0.75Sc0.25O3", "second": "YSc0.75Lu0.25O3"}, "junction": "YGa₀.₇₅Sc₀.₂₅O₃/YSc₀.₇₅Lu₀.₂₅O₃ on SrTiO₃(001)", "structure": "perovskite", "substrate": "SrTiO₃", "face": "(001)", "method": {"program": "dft", "version": "0.2.0 for most permittivities and relaxations of superlattices", "settings": "PAW at 520 eV. Each layer is relaxed in r²SCAN as a strained bulk crystal. Its band edges are those of a dielectric-dependent hybrid, which is PBE0 with its share of exact exchange set once to the inverse of the layer's electronic permittivity in r²SCAN. r²SCAN adds the shifts from a finer k-mesh and from spin–orbit coupling. The potentials at the atoms of an r²SCAN superlattice line up the two layers, whose middles are held while the interfaces relax, and the barriers are the mean of its two interfaces'."}, "check_against_measurements": {"summary": "The barrier for holes was compared with five measured junctions (Schafranek et al., 2011; Treske et al., 2015; Baniecki et al., 2017; Kim et al., 2019; Hoffmann et al., 2026), which are too few for a verdict. Two of the five are photoemission values that their authors think 0.3 and 0.4 eV too small, and two more junctions were left out since laboratories disagree. Its mean error was 0.58 eV in a value, more than the measured values' mean size of 0.34 eV, and 0.43 eV in a change between two junctions, which beats predicting no change (0.73 eV) only through one of the five. Two barriers calculated as 1.1 eV were measured as 0.16 and 0.30 eV, and one calculated as −0.54 eV as 0.15 eV. HSE06, which hadn't been chosen beforehand, did better on the same five, with 0.37 eV in a value and 0.16 eV in a change. The barrier for electrons did worse than predicting no change, with a mean error of 1.2 eV on six junctions, whose values were derived from valence offsets and gaps, or from tunnelling fits that their authors call underestimates (Kim et al., 2017 and 2019; Cho et al., 2021). Alloys and the gaps are unchecked.", "properties": {"barrier for holes": {"bar": "missed, with too few cases, an error in a change of 0.43 eV, against a bar of 0.35 and 0.73 for predicting no change, and an error in a value of 0.58 eV, against a bar of 0.17", "least_change_taken_as_resolved": "0.75 eV"}}, "failed": {"barrier for electrons": "an error in a change of 0.83 eV, against a bar of 0.13 and 0.27 for predicting no change"}}, "warnings": "An alloy is one small ordered cell, the interfaces are undoped, and the atoms don't vibrate. Whether a layer could be grown, or would relax its strain, separate or take another structure, is untested. Each bulk layer keeps a centre of inversion, so a ferroelectric is calculated unpolarised. The superlattice's free planes can polarise. In five junctions with a titanate, barring their moves in the plane changed the r²SCAN line-up by up to 0.05 eV. Relaxed in the DFT code's r²SCAN, eleven alloys' lattice constants lay from 0.1% below to 0.8% above the interpolated ones, so an alloy's strains can be out by that much. Two B cations in equal amounts are in rock-salt order, whose gap may be far from a random alloy's. The layers share an AO plane at one interface and a BO₂ plane at the other, and the barriers are the mean of the two. Those planes leave no charge even where the cations' valences differ, so any electron gas is left out.", "definitions": "The barrier for electrons is the second layer's conduction edge less the first's, and that for holes is the first's valence edge less the second's. Of the four methods, the last is the result, and the only one that the check against measurements speaks of. The substrate only sets the lattice in the plane. Strain is positive under tension, against a lattice that in an alloy is interpolated linearly between calculated ones.", "barriers_from_the_first_layer_into_the_second_eV": {"r²SCAN": {"electrons": 0.231, "holes": -0.491}, "HSE06": {"electrons": 0.525, "holes": -0.285}, "dielectric-dependent hybrid": {"electrons": 0.537, "holes": -0.298}, "that hybrid with spin–orbit coupling": {"electrons": 0.535, "holes": -0.484}}, "calculated_alignment": "staggered (type II)", "layers": [{"material": "YGa₀.₇₅Sc₀.₂₅O₃", "is_an_ordered_model_of_an_alloy": true, "strains_along_the_cell_vectors_in_the_plane_percent": [1.84, 1.84], "principal_strains_in_the_plane_percent": [1.84, 1.84], "strain_along_the_growth_percent": -1.7, "mean_bonds_A": {"Ga–O": 2.008, "Sc–O": 2.084}, "mean_B_O_B_angles_degrees": {"in the plane": 146.0, "across the plane": 141.6}, "electronic_permittivity_r2scan": 4.27, "share_of_exact_exchange": 0.234, "orbitals_of_the_edges_r2scan": {"valence": {"O 2p": 0.988, "Y 4d": 0.006}, "conduction": {"O 2s": 0.274, "O 2p": 0.119, "Ga 4s": 0.341, "Sc 4s": 0.03, "Y 4s": 0.011, "Y 5s": 0.186, "Y 4d": 0.034}}, "gap_eV": {"r²SCAN": 4.957, "HSE06": 5.944, "dielectric-dependent hybrid": 6.519, "that hybrid with spin–orbit coupling": 6.517}, "structure_before_relaxing_A": {"symbols": ["O", "O", "O", "O", "O", "O", "O", "O", "O", "O", "O", "O", "Ga", "Ga", "Ga", "Sc", "Y", "Y", "Y", "Y"], "cell": [[5.524, 0.0, 0.0], [0.0, 5.524, 0.0], [0.0, 0.0, 7.587376]], "positions": [[1.2429, 1.5191, -0.189677], [4.0049, 1.2429, 0.189677], [1.5191, 4.2811, -0.189677], [4.2811, 4.0049, 0.189677], [0.276211, 0.0, 1.896844], [2.485789, 2.762, 1.896844], [1.2429, 1.5191, 3.983365], [4.0049, 1.2429, 3.604011], [1.5191, 4.2811, 3.983365], [4.2811, 4.0049, 3.604011], [-0.276211, 0.0, 5.690532], [3.038211, 2.762, 5.690532], [0.0, 0.0, 0.0], [2.762, 2.762, 0.0], [0.0, 0.0, 3.793688], [2.762, 2.762, 3.793688], [2.762, 0.0, 1.896844], [0.0, 2.762, 1.896844], [2.762, 0.0, 5.690532], [0.0, 2.762, 5.690532]]}, "structure_after_relaxing_A": {"symbols": ["O", "O", "O", "O", "O", "O", "O", "O", "O", "O", "O", "O", "Ga", "Ga", "Ga", "Sc", "Y", "Y", "Y", "Y"], "cell": [[5.524, 0.0, 0.0], [0.0, 5.524, 0.0], [-0.01257, -0.076255, 7.540366]], "positions": [[1.079477, 1.587238, 7.114152], [3.864328, 1.091216, 0.433178], [1.647102, 4.356529, 7.107187], [4.431953, 3.860507, 0.426213], [0.619926, 0.201229, 1.864901], [2.151156, 2.972689, 1.81296], [1.021666, 1.624205, 4.184394], [3.873475, 1.004529, 3.343891], [1.637955, 4.443216, 4.196475], [4.489764, 3.82354, 3.355972], [4.891504, -0.277484, 5.675464], [3.360274, 2.475056, 5.727406], [0.0, -0.0, 0.0], [2.762, 2.762, 0.0], [-0.006285, -0.038128, 3.770183], [2.755715, 2.723872, 3.770183], [2.83485, -0.334166, 1.845308], [-0.05853, 2.402825, 1.860507], [2.67658, 0.257911, 5.695058], [0.04596, 3.044919, 5.679858]]}}, {"material": "YSc₀.₇₅Lu₀.₂₅O₃", "is_an_ordered_model_of_an_alloy": true, "strains_along_the_cell_vectors_in_the_plane_percent": [-1.69, -1.69], "principal_strains_in_the_plane_percent": [-1.69, -1.69], "strain_along_the_growth_percent": 2.41, "mean_bonds_A": {"Sc–O": 2.1, "Lu–O": 2.176}, "warning": "The spin–orbit shift of a valence edge with Lu 4f in it is r²SCAN's, and is too large. In LaLuO₃ the DFT code gives 0.21 eV in r²SCAN, and 0.04 eV in the hybrid itself.", "mean_B_O_B_angles_degrees": {"in the plane": 139.1, "across the plane": 136.9}, "electronic_permittivity_r2scan": 4.29, "share_of_exact_exchange": 0.233, "orbitals_of_the_edges_r2scan": {"valence": {"O 2p": 0.722, "Lu 4f": 0.252, "Y 4d": 0.017}, "conduction": {"O 2s": 0.008, "O 2p": 0.05, "Sc 3d": 0.803, "Lu 5d": 0.02, "Y 5s": 0.017, "Y 4d": 0.095}}, "gap_eV": {"r²SCAN": 4.697, "HSE06": 6.184, "dielectric-dependent hybrid": 6.758, "that hybrid with spin–orbit coupling": 6.567}, "structure_before_relaxing_A": {"symbols": ["O", "O", "O", "O", "O", "O", "O", "O", "O", "O", "O", "O", "Sc", "Sc", "Sc", "Lu", "Y", "Y", "Y", "Y"], "cell": [[5.524, 0.0, 0.0], [0.0, 5.524, 0.0], [0.0, 0.0, 8.028722]], "positions": [[1.2429, 1.5191, -0.200705], [4.0049, 1.2429, 0.200705], [1.5191, 4.2811, -0.200705], [4.2811, 4.0049, 0.200705], [0.276219, 0.0, 2.007181], [2.485781, 2.762, 2.007181], [1.2429, 1.5191, 4.215066], [4.0049, 1.2429, 3.813657], [1.5191, 4.2811, 4.215066], [4.2811, 4.0049, 3.813657], [-0.276219, 0.0, 6.021542], [3.038219, 2.762, 6.021542], [0.0, 0.0, 0.0], [2.762, 2.762, 0.0], [0.0, 0.0, 4.014361], [2.762, 2.762, 4.014361], [2.762, 0.0, 2.007181], [0.0, 2.762, 2.007181], [2.762, 0.0, 6.021542], [0.0, 2.762, 6.021542]]}, "structure_after_relaxing_A": {"symbols": ["O", "O", "O", "O", "O", "O", "O", "O", "O", "O", "O", "O", "Sc", "Sc", "Sc", "Lu", "Y", "Y", "Y", "Y"], "cell": [[5.524, 0.0, 0.0], [0.0, 5.524, 0.0], [-0.065158, -0.049053, 8.138817]], "positions": [[1.027289, 1.622986, 7.590892], [3.851381, 1.085459, 0.54189], [1.607462, 4.389488, 7.596927], [4.431553, 3.851961, 0.547925], [0.727211, 0.305728, 2.027324], [2.016908, 3.073273, 1.983944], [0.995245, 1.632798, 4.706837], [3.860539, 1.036034, 3.413178], [1.598303, 4.438913, 4.725638], [4.463598, 3.842149, 3.431979], [4.731631, -0.354781, 6.111493], [3.441934, 2.401673, 6.154873], [-0.0, -0.0, 0.0], [2.762, 2.762, 0.0], [-0.032579, -0.024527, 4.069408], [2.729421, 2.737473, 4.069408], [2.876146, -0.313253, 1.969124], [-0.125072, 2.435698, 1.991336], [2.582696, 0.2642, 6.169692], [0.059914, 3.039249, 6.147481]]}}], "superlattice": {"thicknesses_A": {"YGa₀.₇₅Sc₀.₂₅O₃": 20.7, "YSc₀.₇₅Lu₀.₂₅O₃": 26.5}, "atoms_held": [1, 3, 6, 8, 11, 14, 17, 20, 23, 26, 29, 31, 34, 36, 39, 42, 45, 48, 51, 53, 56, 59, 63, 66, 70, 73, 76, 79, 82, 85, 89, 92, 95, 98, 102, 105, 108, 111, 115, 118], "structure_before_relaxing_A": {"symbols": ["O", "O", "O", "O", "O", "O", "O", "O", "O", "O", "O", "O", "O", "O", "O", "O", "O", "O", "O", "O", "O", "O", "O", "O", "O", "O", "O", "O", "O", "O", "O", "O", "O", "Ga", "Ga", "Ga", "Ga", "Ga", "Ga", "Ga", "Ga", "Sc", "Sc", "Sc", "Y", "Y", "Y", "Y", "Y", "Y", "Y", "Y", "Y", "Y", "Y", "O", "O", "O", "O", "O", "O", "O", "O", "O", "O", "O", "O", "O", "O", "O", "O", "O", "O", "O", "O", "O", "O", "O", "O", "O", "O", "O", "O", "O", "O", "O", "O", "O", "O", "O", "O", "O", "O", "O", "Sc", "Sc", "Sc", "Sc", "Sc", "Sc", "Sc", "Sc", "Sc", "Sc", "Lu", "Lu", "Lu", "Y", "Y", "Y", "Y", "Y", "Y", "Y", "Y", "Y", "Y", "Y", "Y", "Y"], "cell": [[5.524, 0.0, 0.0], [0.0, 5.524, 0.0], [-0.246331, -0.369124, 47.187162]], "positions": [[0.845716, 1.29437, 46.760948], [1.079477, 1.587238, 7.114152], [1.066907, 1.510983, 14.654518], [3.851758, 1.014961, 7.973544], [3.839188, 0.938706, 15.51391], [1.413341, 4.063661, 46.753983], [1.647102, 4.356529, 7.107187], [1.634532, 4.280274, 14.647553], [4.419383, 3.784252, 7.966579], [4.406813, 3.707997, 15.506945], [0.619926, 0.201229, 1.864901], [0.607356, 0.124974, 9.405267], [0.594786, 0.048719, 16.945633], [2.151156, 2.972689, 1.81296], [2.138586, 2.896434, 9.353326], [2.126016, 2.820179, 16.893692], [1.021666, 1.624205, 4.184394], [1.009096, 1.54795, 11.72476], [0.996526, 1.471695, 19.265126], [3.873475, 1.004529, 3.343891], [3.860905, 0.928274, 10.884257], [3.848335, 0.852019, 18.424623], [1.637955, 4.443216, 4.196475], [1.625385, 4.366961, 11.736841], [1.612815, 4.290706, 19.277207], [4.489764, 3.82354, 3.355972], [4.477194, 3.747285, 10.896338], [4.464624, 3.67103, 18.436704], [4.891504, 5.246516, 5.675464], [4.878934, 5.170261, 13.21583], [3.360274, 2.475056, 5.727406], [3.347704, 2.398801, 13.267772], [3.335134, 2.322546, 20.808138], [0.0, 0.0, 0.0], [-0.01257, 5.447745, 7.540366], [-0.02514, 5.37149, 15.080732], [2.74943, 2.685745, 7.540366], [2.73686, 2.60949, 15.080732], [-0.006285, 5.485872, 3.770183], [-0.018855, 5.409617, 11.310549], [-0.031425, 5.333362, 18.850915], [2.755715, 2.723872, 3.770183], [2.743145, 2.647617, 11.310549], [2.730575, 2.571362, 18.850915], [2.83485, 5.189834, 1.845308], [2.82228, 5.113579, 9.385674], [2.80971, 5.037324, 16.92604], [5.46547, 2.402825, 1.860507], [5.4529, 2.32657, 9.400873], [-0.08367, 2.250315, 16.941239], [2.67658, 0.257911, 5.695058], [2.66401, 0.181656, 13.235424], [0.04596, 3.044919, 5.679858], [0.03339, 2.968664, 13.220224], [0.02082, 2.892409, 20.76059], [1.04159, 1.450075, 22.222786], [0.976432, 1.401022, 30.361603], [0.911274, 1.351969, 38.50042], [3.800524, 0.863495, 23.312601], [3.735366, 0.814442, 31.451418], [3.670208, 0.765389, 39.590235], [3.851381, 1.085459, 0.54189], [1.621763, 4.216577, 22.228821], [1.556605, 4.167524, 30.367638], [1.491447, 4.118471, 38.506455], [4.380696, 3.629997, 23.318636], [4.315538, 3.580944, 31.457453], [4.25038, 3.531891, 39.59627], [4.431553, 3.851961, 0.547925], [0.676354, 0.083764, 24.798035], [0.611196, 0.034711, 32.936852], [0.546038, -0.014342, 41.075669], [1.966051, 2.851309, 24.754655], [1.900893, 2.802256, 32.893472], [1.835735, 2.753203, 41.032289], [0.944388, 1.410834, 27.477548], [0.87923, 1.361781, 35.616365], [0.814072, 1.312728, 43.755182], [3.809682, 0.81407, 26.183889], [3.744524, 0.765017, 34.322706], [3.679366, 0.715964, 42.461523], [1.547446, 4.216949, 27.496349], [1.482288, 4.167896, 35.635166], [1.41713, 4.118843, 43.773983], [4.412741, 3.620185, 26.20269], [4.347583, 3.571132, 34.341507], [4.282425, 3.522079, 42.480324], [4.745932, 4.996308, 20.743387], [4.680774, 4.947255, 28.882204], [4.615616, 4.898202, 37.021021], [4.550458, 4.849149, 45.159838], [3.391077, 2.179709, 28.925584], [3.325919, 2.130656, 37.064401], [3.260761, 2.081603, 45.203218], [-0.050857, 5.302036, 22.770711], [-0.116015, 5.252983, 30.909528], [-0.181173, 5.20393, 39.048345], [2.711143, 2.540036, 22.770711], [2.645985, 2.490983, 30.909528], [2.580827, 2.44193, 39.048345], [2.762, 2.762, 0.0], [-0.083436, 5.277509, 26.840119], [-0.148594, 5.228456, 34.978936], [-0.213752, 5.179403, 43.117753], [2.678564, 2.515509, 26.840119], [2.613406, 2.466456, 34.978936], [2.548248, 2.417403, 43.117753], [2.825289, 4.988783, 24.739835], [2.760131, 4.93973, 32.878652], [2.694973, 4.890677, 41.017469], [5.348071, 2.213734, 24.762047], [5.282913, 2.164681, 32.900864], [5.217755, 2.115628, 41.039681], [2.596997, 0.091289, 20.801586], [2.531839, 0.042236, 28.940403], [2.466681, -0.006817, 37.07922], [2.401523, -0.05587, 45.218037], [0.009057, 2.817285, 28.918192], [-0.056101, 2.768232, 37.057009], [-0.121259, 2.719179, 45.195826]]}, "structure_after_relaxing_A": {"symbols": ["O", "O", "O", "O", "O", "O", "O", "O", "O", "O", "O", "O", "O", "O", "O", "O", "O", "O", "O", "O", "O", "O", "O", "O", "O", "O", "O", "O", "O", "O", "O", "O", "O", "Ga", "Ga", "Ga", "Ga", "Ga", "Ga", "Ga", "Ga", "Sc", "Sc", "Sc", "Y", "Y", "Y", "Y", "Y", "Y", "Y", "Y", "Y", "Y", "Y", "O", "O", "O", "O", "O", "O", "O", "O", "O", "O", "O", "O", "O", "O", "O", "O", "O", "O", "O", "O", "O", "O", "O", "O", "O", "O", "O", "O", "O", "O", "O", "O", "O", "O", "O", "O", "O", "O", "O", "Sc", "Sc", "Sc", "Sc", "Sc", "Sc", "Sc", "Sc", "Sc", "Sc", "Lu", "Lu", "Lu", "Y", "Y", "Y", "Y", "Y", "Y", "Y", "Y", "Y", "Y", "Y", "Y", "Y"], "cell": [[5.524, 0.0, 0.0], [0.0, 5.524, 0.0], [-0.246331, -0.369124, 47.187162]], "positions": [[0.814033, 1.232784, 46.675281], [1.079477, 1.587238, 7.114152], [1.065792, 1.50688, 14.657973], [3.851758, 1.014961, 7.973544], [3.837136, 0.926222, 15.506903], [1.367021, 4.055999, 46.65224], [1.647102, 4.356529, 7.107187], [1.637527, 4.276435, 14.651146], [4.419383, 3.784252, 7.966579], [4.41099, 3.69559, 15.500613], [0.649495, 0.199199, 1.844886], [0.607356, 0.124974, 9.405267], [0.592303, 0.035612, 16.949562], [2.129231, 2.993652, 1.840555], [2.138586, 2.896434, 9.353326], [2.130951, 2.807394, 16.899815], [1.031534, 1.620551, 4.18548], [1.009096, 1.54795, 11.72476], [1.009468, 1.440897, 19.278934], [3.891542, 1.010203, 3.331807], [3.860905, 0.928274, 10.884257], [3.844666, 0.834488, 18.408175], [1.649773, 4.447211, 4.209705], [1.625385, 4.366961, 11.736841], [1.593661, 4.259667, 19.296778], [4.498319, 3.823914, 3.34078], [4.477194, 3.747285, 10.896338], [4.464166, 3.651914, 18.419769], [4.894158, 5.244759, 5.671135], [4.878934, 5.170261, 13.21583], [3.366042, 2.475517, 5.729321], [3.347704, 2.398801, 13.267772], [3.395835, 2.279787, 20.813535], [-0.029156, -0.031969, -0.080343], [-0.01257, 5.447745, 7.540366], [-0.025889, 5.363174, 15.082243], [2.74943, 2.685745, 7.540366], [2.738838, 2.600787, 15.083914], [0.01115, 5.480546, 3.756872], [-0.018855, 5.409617, 11.310549], [-0.054563, 5.317525, 18.86272], [2.760529, 2.727218, 3.771066], [2.743145, 2.647617, 11.310549], [2.750782, 2.556491, 18.86692], [2.842938, 5.19328, 1.867524], [2.82228, 5.113579, 9.385674], [2.805032, 5.023343, 16.915489], [5.489164, 2.38141, 1.861984], [5.4529, 2.32657, 9.400873], [-0.07703, 2.236465, 16.931965], [2.682915, 0.259398, 5.703797], [2.66401, 0.181656, 13.235424], [0.05106, 3.045891, 5.679212], [0.03339, 2.968664, 13.220224], [0.030159, 2.88463, 20.731342], [1.024102, 1.490266, 22.198122], [0.976432, 1.401022, 30.361603], [0.910826, 1.348079, 38.49478], [3.814085, 0.895956, 23.303475], [3.735366, 0.814442, 31.451418], [3.669239, 0.768222, 39.590048], [3.892627, 1.021309, 0.408175], [1.646894, 4.256338, 22.207696], [1.556605, 4.167524, 30.367638], [1.487602, 4.117851, 38.504132], [4.374807, 3.662671, 23.3015], [4.315538, 3.580944, 31.457453], [4.24258, 3.535063, 39.598018], [4.489407, 3.841394, 0.396967], [0.694228, 0.112116, 24.794832], [0.611196, 0.034711, 32.936852], [0.544735, -0.011205, 41.080461], [1.953708, 2.879496, 24.754588], [1.900893, 2.802256, 32.893472], [1.817821, 2.752739, 41.020759], [0.954334, 1.416789, 27.486553], [0.87923, 1.361781, 35.616365], [0.795913, 1.309462, 43.776351], [3.823886, 0.843453, 26.170071], [3.744524, 0.765017, 34.322706], [3.677171, 0.717294, 42.45238], [1.539692, 4.223019, 27.503459], [1.482288, 4.167896, 35.635166], [1.407718, 4.11084, 43.777878], [4.40191, 3.650019, 26.183985], [4.347583, 3.571132, 34.341507], [4.256876, 3.52969, 42.481739], [4.815774, 5.059293, 20.761247], [4.679271, 4.954057, 28.879016], [4.615616, 4.898202, 37.021021], [4.562118, 4.860447, 45.180198], [3.392551, 2.187383, 28.923004], [3.325919, 2.130656, 37.064401], [3.237847, 2.071772, 45.156596], [-0.014158, 5.327863, 22.779651], [-0.116015, 5.252983, 30.909528], [-0.18162, 5.20438, 39.049495], [2.682182, 2.560325, 22.782469], [2.645985, 2.490983, 30.909528], [2.574174, 2.441092, 39.04532], [2.79718, 2.73886, -0.093946], [-0.077371, 5.294948, 26.836336], [-0.148594, 5.228456, 34.978936], [-0.217251, 5.179676, 43.122231], [2.676292, 2.53192, 26.835773], [2.613406, 2.466456, 34.978936], [2.519535, 2.40509, 43.097079], [2.848271, 5.01168, 24.725808], [2.760131, 4.93973, 32.878652], [2.694536, 4.887723, 41.014982], [5.333851, 2.239184, 24.745241], [5.282913, 2.164681, 32.900864], [5.198564, 2.116206, 41.043697], [2.636546, 0.100142, 20.755211], [2.530138, 0.049541, 28.941893], [2.466681, -0.006817, 37.07922], [2.38834, -0.080209, 45.227846], [0.011415, 2.824146, 28.921148], [-0.056101, 2.768232, 37.057009], [-0.143728, 2.717104, 45.234839]]}}, "run_times": ["r²SCAN relaxation of a strained layer in the DFT code, 4 runs (20 atoms): 63 to 143 s each on 16 vCPUs (Intel Xeon).", "r²SCAN bands and permittivity of a strained layer in the DFT code, 2 runs (20 atoms): 118 to 140 s each on 16 vCPUs (Intel Xeon).", "r²SCAN, HSE06, dielectric-dependent hybrid and spin–orbit levels of a strained layer in the DFT code, 2 runs (20 atoms): 175 to 203 s each on 16 vCPUs (Intel Xeon).", "r²SCAN relaxation of the superlattice (120 atoms): 297 s on 16 vCPUs (Intel Xeon)."]}